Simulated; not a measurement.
{"formula": "NaDyS2", "space_group": "R-3m", "property": "Seebeck coefficient against doping and temperature", "of": {"carriers": "electrons"}, "method": {"name": "Boltzmann equation at a constant relaxation time, on r²SCAN's bands with spin–orbit coupling", "program": "VASP 6.6.1 and BoltzTraP2 26.3.1", "known_error": "In our only tests with gaps over 1 eV in r²SCAN, on three oxides and TiCoSb, whose gaps reach 2.2 eV, it fell short of all 14 measured coefficients, typically by a third."}, "notes": ["The bands are VASP's, with its own PAW files, since our DFT code can't give spin–orbit coupling with the PAW files that we made to hold 4f in the core. So their gap without the coupling can differ from the ground state's.", "BoltzTraP2 interpolated the bands from 252 k-points that symmetry leaves distinct, and misses further points near the edges by about 1 meV.", "Each mass is that of one parabolic band with as many electrons and the same conductivity or Seebeck coefficient.", "The values without an axis are for grains of all orientations side by side.", "While one sign of carrier conducts, the coefficient depends on how the relaxation time changes with energy, and not on its length. The second set of values has scattering in proportion to the density of states, which in doped crystals missed measurements by more, nearly always falling short, and sometimes had the wrong sign.", "The highest power factor is sought among the dopings of 10¹⁷ to 10²¹ per cm³ that give the coefficient the carriers' own sign, and leave the Fermi level within 0.5 eV of the gap.", "Doping only moves the Fermi level in the static crystal's bands, which is crude at 10²¹ per cm³. Phonon drag and polarons are left out, and whether the crystal can be so doped or so heated isn't calculated.", "The remaining notes are on the crystal's structure and ground state.", "Dy is calculated as trivalent, with its 4f electrons held in the core, so their moment and levels are left out. Its PAW file is pslibrary's, regenerated with an added f projector that was set by agreement with VASP.", "The gap in r²SCAN is usually too narrow, but the 4f levels that are left out, above all Pr's and Tb's, can really lie inside a wide gap, and make the real one narrower still."], "caution": "The crystal's structure or ground state is in some doubt; see the notes after the results.", "structure": {"cell": {"a": 3.969, "c": 19.847}, "sites": [["Na", "3a", 0, 0, 0], ["Dy", "3b", 0, 0, 0.5], ["S", "6c", 0, 0, 0.2427]], "relaxed_in": "r²SCAN", "starting_structure": "a calculated one from the Materials Project"}, "values": {"net_doping_per_cm3": [1e+18, 1e+19, 1e+20, 1e+21], "seebeck_coefficient_microvolt_per_K": {"300 K": [-534, -337, -155, -43], "600 K": [-625, -427, -235, -83], "900 K": [-680, -482, -287, -119]}, "seebeck_coefficient_with_scattering_by_density_of_states_microvolt_per_K": {"300 K": [-483, -288, -116, -22], "600 K": [-574, -376, -187, -47], "900 K": [-626, -428, -234, -72]}, "seebeck_coefficient_by_axis_microvolt_per_K": {"a": {"300 K": [-534, -338, -156, -44], "600 K": [-627, -429, -237, -87], "900 K": [-684, -486, -291, -125]}, "c": {"300 K": [-531, -335, -152, -38], "600 K": [-619, -421, -229, -72], "900 K": [-668, -470, -274, -98]}}, "conductivity_over_relaxation_time_1e18_per_ohm_m_s": {"300 K": [0.052, 0.52, 5.1, 46], "600 K": [0.05, 0.5, 4.9, 45], "900 K": [0.048, 0.48, 4.7, 44]}, "conductivity_over_relaxation_time_by_axis_1e18_per_ohm_m_s": {"a": {"300 K": [0.058, 0.58, 5.7, 53], "600 K": [0.056, 0.56, 5.6, 52], "900 K": [0.055, 0.55, 5.4, 52]}, "c": {"300 K": [0.04, 0.39, 3.8, 31], "600 K": [0.037, 0.37, 3.6, 30], "900 K": [0.034, 0.34, 3.3, 28]}}, "fermi_level_above_the_conduction_band_bottom_eV": {"300 K": [-0.1, -0.04, 0.04, 0.25], "600 K": [-0.25, -0.13, 0.0, 0.24], "900 K": [-0.42, -0.24, -0.05, 0.22]}, "conductivity_mass_in_electron_masses": {"300 K": [0.54, 0.54, 0.55, 0.62], "600 K": [0.57, 0.57, 0.57, 0.63], "900 K": [0.59, 0.59, 0.6, 0.65]}, "seebeck_mass_in_electron_masses": {"300 K": [1.4, 1.4, 1.4, 1.4], "600 K": [1.4, 1.4, 1.4, 1.5], "900 K": [1.4, 1.4, 1.4, 1.5]}, "highest_power_factor_over_relaxation_time_1e10_W_per_m_K2_s": {"300 K": 12, "600 K": 34, "900 K": 62}, "doping_at_that_power_factor_per_cm3": {"300 K": 1e+20, "600 K": 4e+20, "900 K": 8e+20}, "seebeck_coefficient_at_that_power_factor_microvolt_per_K": {"300 K": -132, "600 K": -134, "900 K": -133}, "gap_of_these_bands_eV": 2.62}, "ground_state": {"method": "r²SCAN", "program": "our DFT code", "energy_above_hull_meV_per_atom": 0, "magnetic_order_without_4f_moments": "none"}, "notes_on_the_results": {"notes": ["The bands have a gap of 2.62 eV, against a gap of 2.68 eV without spin–orbit coupling. The 4f electrons of Dy are held in the core. That leaves out their moments, which would scatter the carriers, and their levels, which may lie in the gap and trap them.", "Within 0.3 eV of their bottom, the conduction bands have minima at the zone-boundary point k = (0, 0.5, 1) (3 valleys). Here k is in the reciprocal axes of the conventional cell. Valleys with a barrier of under 15 meV between them count as one.", "The remaining notes are on the crystal's structure and ground state.", "Learned potentials relaxed some other structures of this formula and put them higher, and DFT didn't calculate them, so one may still be lower."]}, "run_times": {"this_property": ["VASP, r²SCAN single point, 2 runs (4 atoms): 26 s (64 k-points, light settings) and 50 s (256 k-points) on 4 vCPUs (AMD EPYC).", "VASP, r²SCAN single point with band energies (4 atoms, 108 k-points, bands at 96 k-points): 1.8 min on 4 vCPUs (AMD EPYC).", "VASP, r²SCAN+SOC single point with band energies, 3 runs (4 atoms, 108 k-points): from 4.2 min (bands at 58 k-points) to 6.2 min (bands at 156 k-points) on 16 vCPUs (AMD EPYC), summing to 15 min.", "BoltzTraP2, band interpolation and Boltzmann transport (4 atoms, 4 bands, 252 irreducible k-points): 6 s on 4 vCPUs (Intel Xeon).", "BoltzTraP2, band interpolation and search for valleys (4 atoms, 4 bands, 252 irreducible k-points): 4 s on 4 vCPUs (Intel Xeon).", "Together these used 4.3 vCPU-hours."]}}